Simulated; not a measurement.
{"formula": "Y2(CO3)3", "space_group": "I2_13", "property": "point defect", "of": {"defect": "O vacancy", "site": ["O", "12b", 0.4778, 0, 0.25]}, "method": {"name": "r²SCAN supercell at one k-point, searched from several starting structures in PBEsol, corrected for its size, and set against HSE06's band edges", "program": "VASP 6.6.1, with our DFT code for the band edges and the permittivity, and pydefect 0.10.1 for the correction", "known_error": "Seven anion vacancies' levels were 0.6 eV from measured ones on average; formation energies were 0.5 eV off for Schottky and Frenkel pairs, nearly all in halides, and a like calculation of neutral oxygen vacancies was 0.8 eV off."}, "notes": ["Charges from +2 to −2 were calculated, in a supercell of 112 atoms whose images lie 12.9 Å apart. There, at one mean-value k-point, away from Γ, VASP relaxed twelve defect structures with PBEsol, and then, with r²SCAN, the best at each charge that the defect held. A relaxation stops, often at its first step in the second functional, once it is predicted to gain under 4 meV more in the first or 8 meV in the second, and that gain is counted. One that runs out of steps may have up to 50 meV left. The size correction (after Kumagai and Oba) uses a static permittivity of 7.4.", "The remaining notes are on the crystal's structure and ground state.", "The gap in r²SCAN is typically 20 to 30% too narrow, by our tests."], "caution": "Some of these results are doubtful; see the notes after them.", "values": {"host_band_gap_eV": 7.73, "stable_charges": [2, 1, 0, -1, -2], "transition_levels": [{"charges": "+2/+1", "above_valence_band_eV": 2.88, "below_conduction_band_eV": 4.85}, {"charges": "+1/0", "above_valence_band_eV": 3.28, "below_conduction_band_eV": 4.45}, {"charges": "0/-1", "above_valence_band_eV": 6.4, "below_conduction_band_eV": 1.33}, {"charges": "-1/-2", "above_valence_band_eV": 6.99, "below_conduction_band_eV": 0.74}], "formation_energy_with_fermi_level_at_valence_band_top_eV": {"+2": -3.87, "+1": -0.99, "0": 2.29, "-1": 8.69, "-2": 15.68}, "formation_energy_with_fermi_level_in_mid_gap_eV": 2.29, "growth_for_these_energies": {"favours_the_defect": "most", "chemical_potentials_from_elements_at_0_K_eV": {"O": -2.33}, "in_equilibrium_with": ["elemental C", "solid Y₂O₂(CO₃) (structure by analogy)"]}, "opposite_growth": {"chemical_potentials_from_elements_at_0_K_eV": {"O": -1.1}, "in_equilibrium_with": ["O₂ gas at 1000 K and 1 bar"], "adds_to_formation_energy_eV": 1.23}, "unpaired_electrons": {"+2": 0, "+1": 1, "0": 0, "-1": 1, "-2": 0}, "capture_of_a_carrier": {"charge_before": 1, "captures": "electron", "zero_phonon_line_eV": 4.45, "relaxation_energy_eV": 2.08, "mean_phonon_energy_meV": 97, "huang_rhys_factor": null, "classical_barrier_to_nonradiative_capture_eV": 0.68, "emission_peak_if_radiative_eV": 2.37, "emission_width_at_300_K_eV": 1.08}}, "structure": {"cell": {"a": 9.12}, "sites": [["Y", "8a", 0.0281, 0.0281, 0.0281], ["C", "12b", 0.3371, 0, 0.25], ["O", "12b", 0.4778, 0, 0.25], ["O", "24c", 0.0032, 0.3723, 0.2694]], "relaxed_in": "r²SCAN", "starting_structure": "a guess, made by putting other elements into another crystal's structure, and relaxing or resizing it with learned potentials"}, "ground_state": {"method": "r²SCAN", "program": "our DFT code", "energy_above_hull_meV_per_atom": 0, "magnetic_order": "none"}, "notes_on_the_results": {"notes": ["Aligned by the mean electrostatic potential, HSE06's valence-band top lies 0.86 eV below r²SCAN's, and its conduction-band bottom 0.44 eV above r²SCAN's, whose gap is 6.43 eV with the supercell's settings. Unless it is said below, a deep level stays put while those edges move, so its depth changes by that edge's shift.", "At a charge of +2, one O atom nearby moves 1.3 Å, to lie between two empty sites, and then has 1 C at 1.16 Å, while 3 other O atoms move 0.7 to 0.9 Å. At a charge of +1, with one unpaired electron and 73% of the atoms' spin on one C and one O, one O atom nearby moves 1.8 Å, into the empty site (so that the vacancy is then on that atom's site), and then has 1 C at 1.24 Å. At a charge of 0, one O atom nearby moves 1.4 Å, to lie between two empty sites, and then has 1 C at 1.30 Å. At a charge of −1, with one unpaired electron and 56% of the atoms' spin on one C, one O atom nearby moves 1.9 Å, into the empty site (so that the vacancy is then on that atom's site), and then has 1 C at 1.43 Å and 1 Y at 2.21 Å. At a charge of −2, one O atom nearby moves 2.0 Å, into the empty site (so that the vacancy is then on that atom's site), and then has 1 C at 1.46 Å and 2 Y at 2.22 Å.", "At a charge of +1 the defect can capture an electron from the conduction-band bottom, which frees 4.45 eV. The atoms then move, by 6.4 amu^½ Å in mass-weighted distance, and give 2.08 eV to phonons, so the emission peaks at 2.37 eV. Of that relaxation, 0.40 eV is the correction for the cell's size, mostly for the ions' polarisation beyond it. The motion and its forces are only those within the cell. By the forces that set off that motion, the phonons' mean energy is 97 meV, and so the Huang–Rhys factor is 21. That makes the band 1.06 eV wide at half its height in the cold, and 1.08 eV at 300 K. The two states' parabolas cross 0.68 eV up, which is the classical barrier to capture without light. Any error in HSE06's gap passes into these energies. Stiff modes rule the phonons' mean energy, and far softer ones the atoms' motion, so that Huang–Rhys factor can't be trusted. The electron is taken from its band's edge, though by this method it first traps itself in this crystal, by 1.74 eV, which would lower the zero-phonon line by as much. In our tests in GaN, this method's emission peaks were 0.15 to 0.9 eV too low.", "It didn't settle on every site, so a lower one may have been missed.", "O₂ is taken as no richer than at 1000 K and 1 bar, and all else is at 0 K. With the Fermi level less than 1.93 eV above the valence-band top its energy is below zero, so it would form until it had pushed the Fermi level back.", "By this method, the last electron at a charge of −1 and −2 is bound hardly more deeply, if at all, than one that traps itself in the perfect crystal, which gains 1.74 eV with its self-interaction avoided. So it may belong or pass to the host, and those charges may not be stable. At a charge of +1, −1 and −2 the vacancy has moved from the site that is named to a neighbouring one, which may be of another kind. Only the nearest neighbours are listed, so longer bonds may be left out. HSE06 often makes so wide a gap too narrow, by a few tenths of an eV or, in the widest, by over 2 eV, so levels may lie further from one edge or both than is given, and one just inside the true gap may be missed. The edges' error also passes into the formation energies of charged states, and of those with a shallow or localised carrier."]}, "run_times": {"this_property": ["Our DFT code, r²SCAN single point (28 atoms, 3×3×3 k-mesh): 11 s on 4 vCPUs (AMD EPYC).", "Our DFT code, HSE06 single point with band energies (28 atoms, 3×3×3 k-mesh, bands at 3 k-points): 75 s on 16 vCPUs (AMD EPYC).", "Our DFT code, r²SCAN single point with band energies (28 atoms, 4×4×4 k-mesh, bands at 4 k-points): 17 s on 4 vCPUs (AMD EPYC).", "Our DFT code, r²SCAN DFPT Γ-point phonons, permittivity and Born charges with their ground state (28 atoms, 3×3×3 k-mesh, further k-points of its own for the field's response): 43 s on 16 vCPUs (AMD EPYC).", "pydefect, finite-size charge corrections, 14 runs: 2 s each on 4 vCPUs, summing to 28 s.", "Its runs, timed or not, include those on the perfect crystal, and any on an element, but not those behind its hull of competing phases."]}}